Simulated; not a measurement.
{"formula": "KTlOsCl6", "space_group": "C2", "property": "refractive index and optical absorption", "method": {"name": "r²SCAN+rVV10 by independent particles, moved to HSE06's gap, without excitons, local fields, phonons or spin–orbit coupling", "program": "dft", "known_error": "We have no test on magnets, and in our tests on 54 other crystals with direct gaps over 1.2 eV, it missed the refractive index measured below the gap by 3% on average."}, "notes": ["Spin–orbit coupling, which is left out, may change the gap and this spectrum.", "The onsets share the error of HSE06's gap. In our one test on a magnet of a 4d or 5d metal HSE06's gap was about 2 eV wider than the measured one, and in 44 magnetic insulators of 3d metals it missed by 0.7 eV on average.", "The remaining notes are on the crystal's structure and ground state.", "Without a U, the gap in r²SCAN+rVV10 of a compound with moments on an open d shell can be several times too narrow.", "The magnetic orders were compared without spin–orbit coupling, which is strong on Os, and can change which is lowest.", "r²SCAN+rVV10 can choose the wrong magnetic order, or give one to a crystal that really has none."], "caution": "Some of these results are doubtful; see the notes after them.", "values": {"refractive_index_at_long_wavelengths": 1.99, "electronic_permittivity": 3.97, "refractive_index_at_589_nm": 2.05, "refractive_index_at_589_nm_by_polarisation": {"at 21° from c": 1.88, "at 49° from a": 2.07, "along b": 2.2}, "birefringence_at_long_wavelengths": 0.068, "birefringence_at_589_nm": 0.313, "abbe_number": null, "onset_of_direct_absorption_at_1_per_μm_eV": 1.58, "onset_above_band_gap_eV": 0.01, "onset_of_direct_absorption_at_10_per_μm_eV": 3.23, "direct_absorption_at_589_nm_per_μm": 3.0, "efficiency_of_an_ideal_solar_cell_0.5_μm_thick_by_direct_absorption_percent": 24.4}, "structure": {"cell": {"a": 13.957, "b": 11.934, "c": 7.002, "beta": 117.52}, "sites": [["K", "2a", 0, 0, 0], ["K", "2b", 0, 0.2999, 0.5], ["Tl", "4c", 0.1639, 0.7006, 0.7693], ["Os", "4c", 0.2435, 0.0447, 0.6419], ["Cl", "4c", 0.1096, 0.9139, 0.4644], ["Cl", "4c", 0.1267, 0.679, 0.1952], ["Cl", "4c", 0.1466, 0.1151, 0.8202], ["Cl", "4c", 0.1506, 0.1715, 0.3507], ["Cl", "4c", 0.1644, 0.4792, 0.5434], ["Cl", "4c", 0.1686, 0.4182, 0.0742]], "relaxed_in": "r²SCAN+rVV10", "starting_structure": "a calculated one from the Alexandria database"}, "ground_state": {"method": "r²SCAN+rVV10", "program": "dft", "energy_above_hull_meV_per_atom": 83, "magnetic_order": "antiferromagnetic"}, "notes_on_the_results": {"notes": ["Every transition is moved up by 1.12 eV, which makes the least direct gap 1.58 eV, as in HSE06. That is also its band gap.", "The transition across r²SCAN+rVV10's least direct gap is forbidden or nearly so: its Kane energy 2|p|²/m is under 0.01 eV. No transition at that point up to 3.0 eV higher has a mean Kane energy of 1 eV.", "The polarisations' onsets lie close together: their spread, from where one reaches 1 per μm to where all do, is 0.03 eV.", "Up to 9 eV, the mean ε₂, smoothed by 0.1 eV, has 7 peaks, of which the lowest in energy and the most prominent are 0.73 at 1.7 eV, 2.0 at 3.4 eV, 3.5 at 6.5 eV and 5.6 at 7.7 eV.", "Light of 589 nm lies above the direct gap, so the index there is the real part of a complex one, which we haven't tested and which can change fast with the wavelength. The mean index rises by 0.2722 from 656 to 486 nm, for an Abbe number of 3.9, which doesn't count, since the crystal absorbs at or near those wavelengths.", "Sunlight (AM1.5G) offers 26.2 mA/cm² above the band gap of 1.58 eV, of which a film 500 nm thick on a mirror, with no reflection at its front, absorbs 20.8. With only the radiative loss of a perfect absorber with that gap, a film's efficiency would be 24.4%. That is as uncertain as the absorption near the edge.", "The shift exceeds the gap that it corrects, so the strength of the absorption near the edge is uncertain. Where that absorption is strong, the index is uncertain too, even at long wavelengths. In a magnet one shift for all transitions is crude, and those within an ion's own shell, which colour many such crystals, are missing. With Tl, spin–orbit coupling could lower the edge by anything from almost nothing to about 1.2 eV, and no value from this spectrum is corrected for that. If p, d or f levels of Tl and Os form a band edge, spin–orbit coupling mixes them, which can brighten a weak or forbidden transition, though not one that parity forbids.", "The remaining notes are on the crystal's structure and ground state.", "The crystal's relaxation began in space group P312 with 9 atoms in the primitive cell, and didn't keep that symmetry.", "The pattern of the opposed spins is in doubt, since the order that was lowest in rougher runs seems to lack a change of structure by which the ground state gained.", "The ground state's band edges weren't searched for again with spin–orbit coupling, so its gap with that may be too wide."]}, "run_times": {"this_property": ["HSE06 single point with band energies (36 atoms, 9 k-points, bands at 5 k-points, spin-polarised): 4.2 min on 32 vCPUs (Intel Xeon).", "r²SCAN+rVV10 single point with independent-particle optics (36 atoms, 48 k-points, 362 bands, k·p interpolation between the k-points, spin-polarised): 5.2 min on 16 vCPUs (Intel Xeon).", "r²SCAN+rVV10 single point with independent-particle optics (36 atoms, 48 k-points, 1 k-point for the optics, 66 empty bands, spin-polarised): 5.3 min on 16 vCPUs (Intel Xeon).", "Together these used 5.0 vCPU-hours."]}}